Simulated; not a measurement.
{"formula": "Ni9IrZn2", "space_group": "P4/mmm", "property": "plasma frequency and Fermi velocity", "method": {"name": "r²SCAN", "program": "The DFT code and BoltzTraP2 26.3.1", "known_error": "In our tests on 28 metals, its plasma frequencies missed the measured ones by 13% in the median and were mostly too high, most of all in the magnets Fe and FeSn, at 1.7 and 2.6 times the measured."}, "notes": ["BoltzTraP2 interpolated the bands from 355 irreducible k-points. The sums over the Fermi surface are at 300 K, without spin–orbit coupling. The plasma frequency is Drude's, unscreened. All electrons are taken to have one mean free path λ, which isn't calculated. Correlations that make electrons heavier are left out.", "These are the figures of the magnetic order that is given, and can change much with that order.", "The remaining notes are on the crystal's structure and ground state.", "The magnetic orders were compared without spin–orbit coupling, which is strong on Ir, and can change which is lowest.", "r²SCAN can give a metal moments that are too large, or that the real one lacks, and can choose the wrong order."], "caution": "The crystal's structure or ground state is in some doubt; see the notes after the results.", "structure": {"cell": {"a": 3.567, "c": 10.571}, "sites": [["Ni", "1a", 0, 0, 0], ["Ni", "2e", 0, 0.5, 0.5], ["Ni", "2g", 0, 0, 0.3347], ["Ni", "4i", 0, 0.5, 0.1691], ["Ir", "1c", 0.5, 0.5, 0], ["Zn", "2h", 0.5, 0.5, 0.3371]], "relaxed_in": "r²SCAN", "starting_structure": "a calculated one from the Alexandria database"}, "values": {"plasma_frequency_eV": 4.46, "rms_fermi_velocity_1e5_m_per_s": 3.28, "resistivity_times_mean_free_path_1e-16_ohm_m2": 9.64, "lowest_plasma_frequency_eV": 3.95, "highest_plasma_frequency_eV": 4.69, "resistivity_times_mean_free_path_along_best_axis_1e-16_ohm_m2": 8.37, "resistivity_times_mean_free_path_along_worst_axis_1e-16_ohm_m2": 13.8, "spin_polarisation_of_current_percent": 35}, "ground_state": {"method": "r²SCAN", "program": "dft", "energy_above_hull_meV_per_atom": 12, "magnetic_order": "ferromagnetic", "kind_of_order_is_decided_in_this_method": false}, "notes_on_the_results": {"notes": ["The plasma frequency is 4.69 eV in the ab plane and 3.95 along c, with a root mean square of 4.46.", "The resistivity times λ is 8.37 × 10⁻¹⁶ Ω m² in the ab plane and 13.8 along c, with a harmonic mean of 9.64.", "The mean plasma frequency is 3.67 eV for the majority spin and 2.53 eV for the minority spin, which add in squares. In these sums the two spins have 0.24 and 0.55 states per eV and atom, with root-mean-square velocities of 4.93 and 2.23 × 10⁵ m/s. With one relaxation time, the current's spin polarisation is 35%, in favour of the majority spin.", "The remaining notes are on the crystal's structure and ground state.", "The magnetic order is undecided, since the lowest states are too close to rank with confidence."]}, "run_times": {"this_property": ["r²SCAN single point with band energies, 5 runs (12 atoms, 784 k-points, spin-polarised): from 15 s (bands at 60 k-points) to 44 s (bands at 320 k-points) on 16 vCPUs (AMD EPYC), summing to 2.7 min.", "BoltzTraP2, band interpolation and Boltzmann transport, 3 runs (12 atoms, 23 bands): from 21 s (164 irreducible k-points) to 38 s (60 irreducible k-points) on 4 vCPUs (AMD EPYC), summing to 87 s.", "Together these used 49 vCPU-minutes."]}}